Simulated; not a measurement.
{"formula": "Tl3RhF7", "space_group": "P1", "property": "relaxed structure and formation energy", "method": {"name": "r²SCAN+rVV10", "program": "our DFT code", "known_error": "On layered crystals in our tests, it missed measured formation enthalpies by 0.08 eV per atom and volumes by 1.9% on average; but in 131 F-rich crystals, r²SCAN+rVV10, mostly without a U, made every volume smaller than the measured one, by 6% on average. Its competing phases and elements may have used any of our builds. Put on one zero, their energies agreed within 0.13 meV per atom in nine of ten, but about one magnetic run in fifty ended in another state."}, "notes": ["A learned potential took the relaxation's first steps, and DFT finished it. No distortion of lower symmetry was looked for, except any that an order of spins or orbitals brings, so the crystal may be unstable against one.", "The values with spin–orbit coupling rest on a further run, with no atom moved and the spins started along c. All the others leave it out. In our tests on six compounds, our DFT code and VASP differed by 0.01 eV per atom on average in the coupling's effect on the formation energy.", "The hull is built from a list of measured and predicted phases of these elements, in the same method. Most of those were relaxed by a learned potential and then loosely by DFT, which in a few left the potential's cell as it was.", "In our tests the cohesive energies of 22 transition metals missed by 0.4 eV per atom on average, and a compound carries its elements' errors in proportion.", "Without spin–orbit coupling, which lowers free atoms of Tl, Pb, Bi and Po, the cohesive energy is too high.", "A label such as Tl1 counts that element's sites, in the structure's order.", "The formation energy is relative to hcp Tl, fcc Rh and F₂ molecules.", "Its gap is called direct or indirect in the zone of the magnetic cell, which is twice as large as the crystal's primitive cell and folds its bands.", "Without a U, the gap in r²SCAN+rVV10 of a compound with moments on an open d shell can be several times too narrow.", "The magnetic orders were compared without spin–orbit coupling, which is strong on Rh, and can change which is lowest.", "r²SCAN+rVV10 can choose the wrong magnetic order, or give one to a crystal that really has none."], "caution": "Some of these results are doubtful; see the notes after them.", "values": {"formation_energy_eV_per_atom": -1.908, "energy_above_hull_meV_per_atom": 56, "cohesive_energy_eV_per_atom": 3.64, "band_gap_eV": 0.16, "gap_is_direct": false, "least_direct_gap_eV": 0.23, "density_g_per_cm3": 7.48, "volume_Å3_per_atom": 17.13, "magnetic_order": "antiferromagnetic", "kind_of_order_is_decided_in_this_method": false, "net_moment_μB_per_formula_unit": 0.0, "formation_energy_with_spin_orbit_eV_per_atom": -1.86, "band_gap_with_spin_orbit_eV": 0.15, "dimensions_of_bonding": 3, "is_polar": true, "nearest_neighbours_Å": {"Rh–F": 1.9, "Tl–F": 2.33}, "neighbours": {"Tl1": "6 F at 2.48 to 3.05 Å [1 more F at 3.19 Å]", "Tl2": "5 F (1 at 2.33 and 4 at 2.63 to 2.72 Å) [1 more F at 3.24 Å]", "Tl3": "5 F at 2.46 to 2.89 Å [1 more F at 3.02 Å]", "Rh": "6 F at 1.90 to 1.96 Å [RhF₆ octahedron]", "F1, F2, F4 and F5": "1 Rh at 1.90 to 1.93 Å and 2 Tl at 2.62 to 2.97 Å", "F3": "3 Tl (1 at 2.33, 1 at 2.46 and 1 at 2.48 Å)", "F6": "1 Rh at 1.96 Å and 3 Tl (1 at 2.63, 1 at 2.79 and 1 at 2.84 Å)", "F7": "1 Rh at 1.96 Å and 1 Tl at 2.69 Å (Rh–F–Tl 137°)"}, "shortest_distances_of_other_pairs_Å": {"Tl–Tl": 3.47, "Tl–Rh": 3.64}, "lowest_mixture_of_other_formulas": [{"formula": "Tl3RhF6", "space_group": "C2/m", "share_of_atoms": 0.606, "formation_energy_eV_per_atom": -1.94, "structure_is_by_analogy": true}, {"formula": "Tl2F5", "space_group": "P6_3mc", "share_of_atoms": 0.212, "formation_energy_eV_per_atom": -2.076, "structure_is_by_analogy": true}, {"formula": "TlRhF4", "space_group": "C2/c", "share_of_atoms": 0.182, "formation_energy_eV_per_atom": -1.913, "structure_is_from": "OQMD"}], "energy_above_that_mixture_meV_per_atom": 56}, "structure": {"cell": {"a": 5.276, "b": 6.33, "c": 6.358, "alpha": 106.94, "beta": 110.2, "gamma": 92.04}, "sites": [["Tl", "1a", 0, 0, 0], ["Tl", "1a", 0.2925, 0.7616, 0.4608], ["Tl", "1a", 0.5857, 0.5566, 0.0455], ["Rh", "1a", 0.7957, 0.2845, 0.5563], ["F", "1a", 0.0396, 0.3743, 0.4267], ["F", "1a", 0.0842, 0.3443, 0.8609], ["F", "1a", 0.3388, 0.8127, 0.8509], ["F", "1a", 0.5045, 0.2297, 0.261], ["F", "1a", 0.5533, 0.1902, 0.6886], ["F", "1a", 0.7238, 0.5918, 0.661], ["F", "1a", 0.8613, 0.9747, 0.4621]], "relaxed_in": "r²SCAN+rVV10", "before_relaxation": {"source": "a calculated one from the Alexandria database", "space_group": "Cm", "cell": {"a": 8.791, "b": 8.335, "c": 6.989, "beta": 120.64}, "sites": [["Tl", "2a", 0, 0, 0], ["Tl", "4b", 0.0089, 0.2567, 0.5177], ["Rh", "2a", 0.5106, 0, 0.0377], ["F", "2a", 0.0436, 0, 0.3661], ["F", "2a", 0.3659, 0, 0.1795], ["F", "2a", 0.6551, 0, 0.898], ["F", "4b", 0.1548, 0.3301, 0.2498], ["F", "4b", 0.3652, 0.1709, 0.8315]]}}, "notes_on_the_results": {"notes": ["The crystal's relaxation began in space group Cm with 11 atoms in the primitive cell, and didn't keep that symmetry.", "Through its 6 F, Tl1 shares edges with 2 Tl and 1 Rh, and corners with 5 Tl (Tl–F–Tl 80 to 119°) and 3 Rh. Through its 5 F, Tl2 shares edges with 2 Tl, and corners with 3 Tl (Tl–F–Tl 114 to 142°) and 4 Rh. Through its 5 F, Tl3 shares edges with 2 Tl and 1 Rh, and corners with 4 Tl (Tl–F–Tl 80 to 142°) and 2 Rh. Through its 6 F, Rh shares edges with 2 Tl, and corners with 9 Tl.", "Another structure of this formula, one from Alexandria in space group Cm, lies 4 meV per atom above the crystal, which counts as a tie, and its volume is about 2% larger.", "The magnetic order is undecided, since the lowest states are too close to rank with confidence.", "Spin–orbit coupling changes the gap by at most a third, and on average narrows the direct gaps by under a third of the least one, so the bands are taken not to be inverted by it."]}, "run_times": {"relaxation_and_ground_state": ["The learned potential PET-MAD, first guess at the structure, which DFT may not use (11 atoms): 14 s on 4 vCPUs (AMD EPYC).", "Our DFT code, r²SCAN+rVV10 single point, 2 runs (11 atoms): 11 s (144 k-points, light settings) and 19 s (45 k-points, spin-polarised) on 4 vCPUs (AMD EPYC).", "Our DFT code, r²SCAN+rVV10 single point, 23 runs (spin-polarised, light settings): from 7 s (11 atoms, 144 k-points) to 43 s (44 atoms, 40 k-points) on 16 vCPUs, summing to 5.9 min.", "Our DFT code, r²SCAN+rVV10 relaxation, 21 runs (spin-polarised): from 23 s (11 atoms, 480 k-points, 2 steps) to 5.0 min (22 atoms, 112 k-points, 18 steps) on 16 vCPUs (AMD EPYC), summing to 28 min.", "Our DFT code, r²SCAN+rVV10 single point with band energies, 4 runs (22 atoms, spin-polarised): from 22 s (32 k-points, bands at 15 k-points) to 3.0 min (240 k-points, bands at 215 k-points) on 16 vCPUs (AMD EPYC), summing to 7.2 min.", "Our DFT code, r²SCAN+rVV10+SOC single point with band energies, 2 runs (22 atoms, 32 k-points): 70 s (with a search for the band edges over many further k-points) and 76 s (bands at 15 k-points) on 16 vCPUs (AMD EPYC).", "Together these used 12 vCPU-hours."]}}